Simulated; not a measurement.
{"fragment": "cyclo[CH2CH2CHCHCH]", "formula": "C5H7", "face": "RuAl(100)", "about": "Part of a network of reactions for the thermal atomic layer deposition of RuAl on itself. The slab was cut from the crystal at rev-vdW-DF2's lattice (a = 2.993 Å), and is 8.8 Å thick, with its lowest 57% of atoms held and Al outermost. In rev-vdW-DF2 it had the lowest surface energy of 8 endings of 5 low-index faces that aren't polar, each in its smallest cell, at chemical potentials midway between those of the film's equilibria with its two neighbouring solids. In rev-vdW-DF2's tests of this slab with Cl, CO and an adatom, a finer k-mesh than the energies' moved an energy of adsorption by up to 0.02 eV (0.9%), a wider cell (where the site was the same) by 0.02 eV (0.9%), and more held layers by 0.02 eV (1.2%), where the percentages are of those energies' mean size.", "method": "Plane-wave PAW DFT. rev-vdW-DF2 made the structures and vibrations, from starts that learned potentials proposed, and r²SCAN+rVV10, optB88-vdW and RPBE are single points on those structures. optB88-vdW is close kin to rev-vdW-DF2, so their agreement shows little, and RPBE has no dispersion, so it binds large fragments too weakly. A star marks what is adsorbed. Each fragment is alone in its cell on a clean face, where a film that grows is crowded and rough. Energies are electronic, with no zero-point energy unless they say so. The slab is Al48Ru36, with its lowest 48 atoms held, in a cell of 1.07 nm² by 27.5 Å, with a dipole correction. Its k-mesh is 2×2 shifted for structures and 3×3 for energies, which are extrapolated from a Gaussian smearing of 0.2 eV. Each energy had a search for lower electronic states. rev-vdW-DF2's also tested for a magnet, and the other methods have spin only where it found one. Free molecules and solids were relaxed in rev-vdW-DF2 too, in cells and meshes of their own, and each method has one cutoff for them and the slab. Atoms count as bonded within 1.22 times the sum of their covalent radii plus 0.1 Å, and hollows of different stacking aren't told apart. Wavenumbers are with the slab held still, so by the reduced mass the stretch of a bond to one of its atoms is too low, by up to about half where that atom is much the lighter.", "search": "The learned potential PET-MAD relaxed 112 starts, which were made by docking it at random sites. It then tried 96 changes to the lowest. Another learned potential relaxed 144 more starts. DFT relaxed 4 of the proposed structures.", "known_errors": ["Against 9 binding energies of H, O and small molecules on Ru, Rh and Ir, derived from measurements, the mean absolute error was 0.33 eV (29% of the mean size) in rev-vdW-DF2, 0.49 (43%) in r²SCAN+rVV10, 0.33 (29%) in optB88-vdW and 0.29 (25%) in RPBE. In rev-vdW-DF2, all of them were too strong. RPBE's error is mostly that of NH₃ and two alkanes, which it binds too weakly or not at all. In rev-vdW-DF2, 7 differences between them of over 0.2 eV (0.61 on average) were 25% off, and 100% had the right sign. So rev-vdW-DF2 missed our pass mark (0.2 eV and 25%, with differences under 50% off and 85% right in sign). Trends between faces are barely tested. No measured case had a halogen, a precursor or a large ligand, or was on Mo or a compound.", "A random 75 early fragments were searched again, about three times as hard and from another seed. In rev-vdW-DF2 that found a state over 0.1 eV lower (3% of a mean formation energy) in 6 of them, by at most 0.8 eV. The larger ones among them had had about 50 to 65 starts on PET-MAD, where later ones have 112."], "first_starts_that_became_something_else_on_PET-MAD": {"[CH]1[CH]2[CH2][CH2][CH]12*": 1, "cyclo[CCHCH2CH2CH]* + H*": 1}, "formation_energy_eV": {"reaction": "5 CH4(g) → cyclo[CH2CH2CHCHCH]* + 6.5 H2(g)", "rev-vdW-DF2": 4.19, "r²SCAN+rVV10": 4.91, "optB88-vdW": 4.12, "RPBE": 5.6, "range": "1.48 eV, 31% of their mean size (0.79 eV without RPBE)", "signs": "agree"}, "in_rev-vdW-DF2": {"bonded": "C to 1 Al (×2)", "bonds_to_the_slab_Å": {"C3–Al(s)": [2.23], "C11–Al(s)": [2.24]}, "own_bonds_Å": {"C1–C3": 1.41, "C3–C5": 1.53, "C5–C8": 1.56, "C1–C11": 1.41, "C8–C11": 1.53}, "bader_charge_e": -0.93, "bader_charges_e": {"C1": -0.07, "C3": -0.42, "C5": 0.04, "C8": 0.05, "C11": -0.42}, "work_function_eV": {"clean": 3.36, "with_it": 3.18}, "largest_move_of_a_slab_atom_Å": 0.2, "wavenumbers_cm-1": "89 93 108 184 198 257 271 490 644 718 742 761 816 879 885 924 961 991 1049 1051 1100 1161 1201 1244 1258 1351 1400 1425 1433 2770 2780 2930 2949 3032 3034 3081", "poses_and_their_eV_above_it_on_the_structures_mesh": [["C to 1 Al (×2)", 0.0], ["C to 1 Al (×3); H to 1 Al", 0.36]], "structure_Å": "C1 0.00 0.00 2.45; H2 -0.60 -0.91 2.43; C3 -0.55 1.30 2.40; H4 -1.58 1.46 2.75; C5 0.55 2.25 2.87; H6 0.67 3.15 2.23; H7 0.33 2.64 3.88; C8 1.85 1.39 2.87; H9 2.30 1.34 3.88; H10 2.64 1.85 2.23; C11 1.41 0.00 2.40; H12 1.96 -0.89 2.75; Al(s) -0.89 1.35 0.20; Al(s) 1.58 -0.30 0.19"}, "run_times": ["a search for a fragment's poses with the learned potential PET-MAD (96 atoms): 480 s on 16 vCPUs (AMD EPYC).", "relaxations with a learned potential, and not DFT (96 atoms): 21 s on one shared H100.", "rev-vdW-DF2 relaxation of a slab, 5 runs (84 to 96 atoms): 28 to 202 s each on 16 vCPUs (AMD EPYC).", "rev-vdW-DF2 single point on a slab, with a search for lower electronic states, 3 runs (84 to 96 atoms): 16 to 252 s each on 16 vCPUs (AMD EPYC).", "r²SCAN+rVV10 single point on a slab, with a search for lower electronic states, 2 runs (84 to 96 atoms): 105 to 180 s each on 16 vCPUs (AMD EPYC).", "optB88-vdW single point on a slab, with a search for lower electronic states, 2 runs (84 to 96 atoms): 30 to 69 s each on 16 vCPUs (AMD EPYC).", "RPBE single point on a slab, with a search for lower electronic states, 2 runs (84 to 96 atoms): 25 to 33 s each on 16 vCPUs (AMD EPYC).", "rev-vdW-DF2 force constants of an adsorbate by finite differences in the DFT code, 2 runs (96 atoms): 557 s each on 16 vCPUs (AMD EPYC)."]}